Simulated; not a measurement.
{"formula": "Ba2YBi2", "space_group": "Ibam", "property": "magnetic ground state among collinear orders", "method": {"name": "r²SCAN+rVV10", "program": "dft", "known_error": "On metals with no moment on V to Ni or in an f shell in our tests, it told rightly whether a magnet has a net moment or is an antiferromagnet in 4 of 7, gave moments to 7 of 18 that have no magnetic order, and made weak magnets' moments several times too large. Its competing phases and elements may have used any of our builds. Put on one zero, their energies agreed within 0.13 meV per atom in nine of ten, but about one magnetic run in fifty ended in another state."}, "notes": ["The moments are spins alone, and a site's is that within a sphere whose radius is about 0.4 of its atom's shortest bond.", "The values with spin–orbit coupling rest on a further run, with no atom moved and the spins started along c. All the others leave it out.", "r²SCAN+rVV10 can give a metal moments that are too large, or that the real one lacks, and can choose the wrong order."], "caution": "Some of these results are doubtful; see the notes after them.", "values": {"magnetic_order": "antiferromagnetic", "kind_of_order_is_decided_in_this_method": false, "net_moment_μB_per_formula_unit": 0.0, "site_moments_μB": {"Ba": [0.05, -0.05], "Y": [0.34, -0.34]}, "with_spin_orbit": {"sizes_of_spin_moments_μB": {"Y": 0.34}}, "without_it_on_the_same_k_points": {"sizes_of_spin_moments_μB": {"Y": 0.33}}, "list_of_orders": [{"order": "the ground state's order (spins opposed in none of the Y–Y pairs at 3.57 Å and all at 8.26 Å)", "energy_meV_per_magnetic_atom": -1.4}, {"order": "parallel spins", "energy_meV_per_magnetic_atom": 0}, {"order": "spins opposed in none of the Y–Y pairs at 3.57 Å and half at 8.26 Å", "energy_meV_per_magnetic_atom": 9.9}, {"order": "spins opposed in half of the Y–Y pairs at 3.57 Å and half at 8.26 Å (0.2 μB on Y)", "energy_meV_per_magnetic_atom": 36}]}, "structure": {"cell": {"a": 8.323, "b": 14.3, "c": 7.157}, "sites": [["Ba", "8j", 0.1609, 0.3543, 0], ["Y", "4a", 0, 0, 0.25], ["Bi", "8j", 0.2378, 0.1124, 0]], "relaxed_in": "r²SCAN+rVV10", "starting_structure": "a calculated one from the Alexandria database"}, "ground_state": {"method": "r²SCAN+rVV10", "program": "dft", "energy_above_hull_meV_per_atom": 107}, "notes_on_the_results": {"notes": ["By their coarse meshes of k-points, the list's energies can be several meV off.", "The magnetic order is undecided, since the lowest states are too close to rank with confidence. One of them has a net moment of 0.9 μB per formula unit, and the values are for another. Spins are parallel out to 7.16 Å, and opposed in all of the Y–Y pairs at 8.27 Å and in none at 8.32 Å. The spins form alternating (010) layers, 7.2 Å apart.", "This is the lowest state found from nine collinear starts. The list's distances and energies, per Y, are from rougher runs with fewer k-points, on the structure relaxed from parallel spins. With the two compared states relaxed and with the full k-points, this state lies 3.0 meV per Y below parallel spins. The list leaves out further states, from +49 up."]}}